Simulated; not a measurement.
{"material": "amorphous B₇₆Si₁₉H₅ at 1.987 g/cm³", "family": "covalent amorphous films", "design": {"base": "B", "second": "H", "second_percent": 5, "third": "Si", "third_percent": 19, "fourth": null, "fourth_percent": 0, "packing": 84}, "nominal_atomic_percent": {"B": 76.0, "H": 5.0, "Si": 19.0}, "method": "Learned potentials (NEPs) cooled 6 melts of about 103 atoms (starting temperature 2100 to 2500 K) at 4.6 to 22 K/ps, at the design's density. Of several coolings of each, the amorphous one of lowest energy was annealed by the learned potential PET-MAD. The amorphous ones were 6 from NEP89. r²SCAN+rVV10 then relaxed each glass's atoms at 0 K. Springs hindered gas molecules from forming while it was hot, and where there is Si they also hinder any O from bonding to C or H. The density is an input. So fast a quench leaves far more dangling bonds than a real film has, and the composition may really crystallise or unmix. VASP then calculated the cells in r²SCAN+rVV10 at one k-point, without spin. A cell counts as relaxed if no force is over 0.15 eV/Å. A learned potential proposes how the ions follow a strain or a field, and directions in which it slides are pinned. That can leave one cell's modulus a fifth too high. The moduli are Voigt's averages, an upper bound. Neighbours are counted within 0.4 Å of the sum of their covalent radii but not across four-membered rings, and their means are over the atoms other than hydrogen. The mean bond length averages each kind of bond's median, and leaves out bonds to hydrogen. The formation energy is from the elements' crystals and molecules, whose runs had their own cutoff and k-meshes, with no correction. The electrons' responses are plain r²SCAN's. The spectrum is of independent electrons on a finer mesh, with the empty bands raised by HSE06's shift. The index is at 633 nm, from ε∞ in a finite field, with that spectrum's dispersion. A defect's absorption can pull a cell's index below √ε∞.", "check_against_measurements": {"summary": "Against measurements on deposited films, at their measured densities, this method's mean error, and its root-mean-square error in a change, were: Young's modulus 15% high and 31% (9 cases, and 4 with no value); index 31% high and 76% (10 cases, and 7 with no value); dielectric constant κ 4% low and 23% (13 cases, and 1 with no value). Over amorphous materials of all sorts, they were 1% high and 2% for 50 bond lengths, and 1% high and 13% for 53 coordination numbers. The index did no better than predicting no change. No formation energy or thermal conductivity was compared.", "properties": {"Young's modulus": {"bar": "missed, with an error in a change of 31%, against a bar of 22% and 143% for predicting no change", "least_change_taken_as_resolved": "37%"}, "dielectric constant κ": {"bar": "missed, with an error in a change of 23%, against a bar of 15% and 40% for predicting no change", "least_change_taken_as_resolved": "27%"}, "mean bond length": {"bar": "missed, with an error in a change of 2.7% among films, against a bar of 2% and 22% for predicting no change", "least_change_taken_as_resolved": "4%"}, "mean coordination number": {"bar": "missed, with an error in a change of 13% (15% among films), against a bar of 10% and 69% for predicting no change", "least_change_taken_as_resolved": "17%"}}, "failed": {"refractive index": "an error in a change of 76%, against a bar of 3.5% and 18% for predicting no change"}}, "density_g_per_cm3": {"mean": 1.987, "standard_error": 0.0, "cells": 6}, "youngs_modulus_gpa": {"mean": 158.324, "standard_error": 4.382, "cells": 6}, "mean_coordination": {"mean": 5.458, "standard_error": 0.034, "cells": 6}, "mean_bond_length_angstrom": {"mean": 1.888, "standard_error": 0.002, "cells": 6}, "formation_energy_ev_per_atom": {"mean": 0.282, "standard_error": 0.006, "cells": 6}, "pressure_gpa": {"mean": -4.783, "standard_error": 0.546, "cells": 6}, "reuss_lower_bound_on_youngs_modulus_gpa": 148.427, "neighbours": {"B": {"B": {"number": 4.892, "median_distance_angstrom": 1.798}, "H": {"number": 0.066, "median_distance_angstrom": 1.197}, "Si": {"number": 0.792, "median_distance_angstrom": 2.08}}, "H": {"B": {"number": 1.0, "median_distance_angstrom": 1.197}, "Si": {"number": 0.065, "median_distance_angstrom": 1.743}}, "Si": {"B": {"number": 3.161, "median_distance_angstrom": 2.08}, "Si": {"number": 1.119, "median_distance_angstrom": 2.384}}}, "notes_on_the_results": {"remarks": ["Cell 1 gave no response to a field. Its ε∞ was very uneven or far too large, as a level in the gap can make it, and is left out.", "Cell 3 gave no response to a field. The electrons didn't reach self-consistency.", "Cell 4 gave no response to a field. Its ε∞ was very uneven or far too large, as a level in the gap can make it, and is left out.", "HSE06's highest filled and lowest empty levels at Γ, which may be a defect's, lie 0.57, 0.76, 0.46, 0.49 eV apart in the cells. It puts the six levels on each side of the gap 0.42 eV further apart, on average, than r²SCAN does."]}, "run_times": ["melt and quenches on learned NEPs in LAMMPS, and an anneal on PET-MAD-S 1.6, 6 runs (101 to 104 atoms): 5,198 to 5,326 s each on 4 vCPUs (AMD EPYC).", "r²SCAN+rVV10 relaxation in VASP, 6 runs (101 to 104 atoms): 459 to 1,409 s each on 16 vCPUs (AMD EPYC, Intel Xeon).", "r²SCAN response to a field in VASP, 3 runs (104 atoms): 425 to 1,667 s each on 16 vCPUs (AMD EPYC, Intel Xeon).", "a step, with no result, 2 runs: 2,999 to 5,536 s each on 16 vCPUs (AMD EPYC, Intel Xeon).", "r²SCAN+rVV10 force constants in VASP, 3 runs (104 atoms): 327 to 569 s each on 16 vCPUs (Intel Xeon).", "r²SCAN+rVV10 elastic constants in VASP, 6 runs (101 to 104 atoms): 642 to 1,523 s each on 16 vCPUs (AMD EPYC, Intel Xeon).", "HSE06 levels in VASP, 4 runs (101 to 104 atoms): 39 to 74 s each on 16 vCPUs (AMD EPYC, Intel Xeon).", "r²SCAN optical spectrum in VASP, 4 runs (101 to 104 atoms): 217 to 264 s each on 16 vCPUs (AMD EPYC, Intel Xeon).", "r²SCAN response to a field in VASP, with no result: 2,453 s on 16 vCPUs (Intel Xeon)."]}